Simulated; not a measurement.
{"formula": "Ho3Rh3Ga8", "space_group": "Immm", "property": "relaxed structure and formation energy", "method": {"name": "r²SCAN", "program": "our DFT code", "known_error": "On compounds of trivalent lanthanides with 4f in the core in our tests, it missed measured volumes by 1.5% and five formation enthalpies by 0.1 eV per atom on average. Its competing phases and elements may have used one too. Put on one zero, their energies agreed within 0.13 meV per atom in nine of ten, but about one magnetic run in fifty ended in another state."}, "notes": ["A learned potential took the relaxation's first steps, and DFT finished it. No distortion of lower symmetry was looked for, except any that an order of spins or orbitals brings, so the crystal may be unstable against one.", "The hull is built from a list of measured and predicted phases of these elements, in the same method. Most of those were relaxed by a learned potential and then loosely by DFT, which in a few left the potential's cell as it was.", "The states at the Fermi level are averaged over about 0.1 eV.", "A label such as Ho1 counts that element's sites, in the structure's order.", "The formation energy is relative to hcp Ho (taken without spin, though weak 5d moments would lower it by about 20 meV per atom), fcc Rh and α-Ga.", "Our list of phases has no other structure of this formula, so none was compared.", "Ho is calculated as trivalent, with its 4f electrons held in the core, so their moment and levels are left out. Its PAW file is pslibrary's, regenerated with an added f projector that was set by agreement with VASP.", "Holding 4f in the core leaves false steps in formation energy from one lanthanide to the next. The energy above the hull mostly cancels these steps. A frozen 4f shell overstates the lanthanides' contraction. In our r²SCAN tests against measured cells, insulators' volumes were typically 2% too large with Pr or Nd and 1 to 2% too small with Dy to Tm, against 0.5% too large with Y, La or Lu."], "structure": {"cell": {"a": 4.152, "b": 9.697, "c": 12.24}, "sites": [["Ho", "2a", 0, 0, 0], ["Ho", "4i", 0, 0, 0.3305], ["Rh", "2d", 0.5, 0, 0.5], ["Rh", "4h", 0, 0.2225, 0.5], ["Ga", "8l", 0, 0.2826, 0.1228], ["Ga", "8l", 0, 0.3699, 0.3296]], "relaxed_in": "r²SCAN", "before_relaxation": {"source": "a calculated one from the Materials Project", "space_group": "Immm", "cell": {"a": 4.196, "b": 9.904, "c": 12.249}, "sites": [["Ho", "2a", 0, 0, 0], ["Ho", "4i", 0, 0, 0.3277], ["Rh", "2d", 0.5, 0, 0.5], ["Rh", "4h", 0, 0.2147, 0.5], ["Ga", "8l", 0, 0.2861, 0.125], ["Ga", "8l", 0, 0.3716, 0.3351]]}}, "values": {"formation_energy_eV_per_atom": -0.79, "energy_above_hull_meV_per_atom": 38, "band_gap_eV": 0.0, "states_at_fermi_level_per_eV_per_atom": 0.51, "unenhanced_sommerfeld_coefficient_mJ_per_K2_per_mol_of_atoms": 1.2, "density_g_per_cm3": 9.17, "volume_Å3_per_atom": 17.6, "magnetic_order_without_4f_moments": "none", "dimensions_of_bonding": 3, "is_polar": false, "nearest_neighbours_Å": {"Ga–Ga": 2.52, "Rh–Ga": 2.53, "Ho–Rh": 2.94, "Ho–Ga": 3.01}, "neighbours": {"Ho1": "12 Ga (4 at 3.13 and 8 at 3.20 Å) and 4 Rh at 3.40 Å", "Ho2": "4 Rh (2 at 2.94 and 2 at 2.99 Å) and 8 Ga (4 at 3.01 and 4 at 3.12 Å)", "Rh1": "4 Ga at 2.59 Å, 4 Ho at 2.94 Å and 4 Rh at 2.99 Å [distorted cuboctahedron]", "Rh2": "6 Ga (2 at 2.53 and 4 at 2.56 Å), 4 Ho (2 at 2.99 and 2 at 3.40 Å) and 2 Rh at 2.99 Å", "Ga1": "3 Rh (2 at 2.56 and 1 at 2.59 Å), 4 Ga (2 at 2.61, 1 at 2.67 and 1 at 3.01 Å) and 3 Ho (2 at 3.01 and 1 at 3.13 Å)", "Ga2": "4 Ga (1 at 2.52, 2 at 2.61 and 1 at 2.67 Å), 1 Rh at 2.53 Å and 4 Ho (2 at 3.12 and 2 at 3.20 Å)"}, "lowest_mixture_of_other_formulas": [{"formula": "Ho2Rh3Ga9", "space_group": "Cmcm", "share_of_atoms": 0.393, "formation_energy_eV_per_atom": -0.767, "structure_is_from": "the Materials Project"}, {"formula": "Ho2Rh3Ga5", "space_group": "Ibam", "share_of_atoms": 0.332, "formation_energy_eV_per_atom": -0.876, "structure_is_from": "OQMD"}, {"formula": "Ho3RhGa5", "space_group": "P-62m", "share_of_atoms": 0.276, "formation_energy_eV_per_atom": -0.854, "structure_is_by_analogy": true}], "energy_above_that_mixture_meV_per_atom": 38}, "notes_on_the_results": {"notes": ["The relaxed crystal is itself among the listed phases, one from the Materials Project, and the Materials Project or the COD lists a sample in its space group.", "No lower state came from starting with parallel or opposed spins."]}, "run_times": {"relaxation_and_ground_state": ["The learned potential PET-OMat, first guess at the structure, which DFT may not use (14 atoms): 9 s on 4 vCPUs (AMD EPYC).", "Our DFT code, r²SCAN single point, 8 runs (14 atoms): from 15 s (144 k-points, light settings) to 36 s (135 k-points, spin-polarised, light settings) on 4 vCPUs (AMD EPYC), summing to 3.3 min.", "Our DFT code, r²SCAN single point, 5 runs: from 16 s (14 atoms, 375 k-points) to 38 s (28 atoms, 72 k-points, spin-polarised, light settings) on 16 vCPUs (AMD EPYC), summing to 2.3 min.", "Our DFT code, r²SCAN relaxation (14 atoms, 160 k-points, 6 steps): 16 s on 16 vCPUs (AMD EPYC).", "Our DFT code, r²SCAN single point with band energies (14 atoms, 192 k-points, bands at 166 k-points): 17 s on 16 vCPUs (AMD EPYC).", "Together these used 59 vCPU-minutes."]}}